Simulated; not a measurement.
{"formula": "La3SnSi", "space_group": "Cmmm", "property": "magnetic moments under pressure", "method": {"name": "r²SCAN, from cells of slightly less and more volume with the shape and atoms relaxed, at 0 K", "program": "dft", "known_error": "In our tests of r²SCAN on three strongly magnetic metals, the net moment's fall with pressure was within 12% of the measured one in two of them, but three times too small in YFe₂, and in 29 crystals whose d ln m/d ln V was 1 or more, another meta-GGA found no magnetic order in half, and typically differed by a factor of two in the rest."}, "notes": ["The values leave out spin–orbit coupling."], "caution": "The crystal's structure or ground state is in some doubt; see the notes after the results.", "values": {"log_moment_slope_with_log_volume": 1.48, "hydrostatic_bulk_modulus_GPa": 53.0}, "structure": {"cell": {"a": 11.371, "b": 12.159, "c": 4.517}, "sites": [["La", "4e", 0.25, 0.25, 0], ["La", "4h", 0.1861, 0, 0.5], ["La", "4j", 0, 0.3396, 0.5], ["Sn", "4i", 0, 0.1246, 0], ["Si", "4g", 0.3923, 0, 0]], "relaxed_in": "r²SCAN", "starting_structure": "a calculated one, made by putting other elements into a structure from the Materials Project or the Crystallography Open Database and relaxing it with the learned potential PET-OMat"}, "ground_state": {"method": "r²SCAN", "program": "dft", "energy_above_hull_meV_per_atom": 57, "magnetic_order": "antiferromagnetic"}, "notes_on_the_results": {"notes": ["With 2% less and more volume (steps of 0.02 in ln V), and the shape and atoms relaxed, in the same magnetic order, the pressure changes by +1.10 and −1.02 GPa, which is a bulk modulus of 53.0 GPa. Each 1% of volume changes a by 0.24%, b by 0.39% and c by 0.37%.", "The integral of the spin density's size, which is 0.18 μB per atom, changes by −3.09% when squeezed and by +2.81% when stretched, so d ln m/d ln V is 1.48.", "The remaining notes are on the crystal's structure and ground state.", "Only some starts reach its moments, and DFT often gives such a metal moments that the real one lacks, so this one's may not be real."]}, "run_times": {"this_property": ["r²SCAN relaxation in a fixed cell, 8 runs (10 atoms, 288 k-points, spin-polarised): from 57 s (2 steps) to 2.4 min (3 steps) on 16 vCPUs (AMD EPYC), summing to 13 min."]}}